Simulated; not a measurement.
{"formula": "YbRuRhGe2", "space_group": "I-4m2", "property": "optical response and colour of a metal", "method": {"name": "r²SCAN", "program": "dft", "known_error": "In our tests on 21 metals, its reflectance near 633 nm missed the measured one by 4 percentage points in the median, but by 19 to 28 in copper, TiN and AuAl₂, and in an earlier test by 38 in VN."}, "notes": ["The spectrum is that of independent particles, without local fields or spin–orbit coupling. The free electrons' damping isn't calculated, but taken as 0.1 eV. The transitions between bands are smeared by 0.1 eV, and their lifetimes, which would smooth peaks and dips, are left out.", "A reflectance is a flat surface's at normal incidence, and the colour is that of its mirror reflection in daylight. They and ε are means over polarisations. The film is free-standing and has that mean ε, and the sunlight is AM1.5G. The sphere is far smaller than the wavelength, and a value for a range is a mean over photon energy.", "These are the figures of the magnetic order that is given, and can change much with that order. The plasma energy and colour can be far off if the moments are false. Correlation, which makes the electrons of a narrow f band heavier, is left out, so the real plasma energies are probably lower. r²SCAN misplaces the f levels of Yb, so the transitions from or to them are unreliable.", "The lowest plasmon is taken as the first energy at which ε₁ rises through zero with an ε₂ under 2, or under 5 if that zero is sharp. The strongest peak of energy loss can lie far higher. Over 8 eV ε₁ often grazes zero, so the plasmon can be many eV wide, and another zero could have counted. Its energy hasn't been tested against measurement.", "The remaining notes are on the crystal's structure and ground state.", "r²SCAN binds trivalent Yb too weakly, by about 0.6 eV for each Yb atom beyond its usual error, and divalent YbCl₂ by 0.4, in our tests against measurement. It also puts Yb's filled 4f levels too high, which narrows the gap of a compound of divalent Yb or closes it."], "caution": "The crystal's structure or ground state is in some doubt; see the notes after the results.", "values": {"unscreened_plasma_energy_of_free_electrons_eV": 3.66, "least_unscreened_plasma_energy_over_polarisations_eV": 3.4, "polarisation_of_plasmon_and_onset": "along c", "lowest_plasmon_eV": 14.88, "interband_onset_eV": null, "reflectance_percent": {"450 nm": 45, "550 nm": 47, "633 nm": 49, "650 nm": 49}, "permittivity_at_633_nm": {"ε1": 2.2, "ε2": 17}, "interband_ε2": {"0.5 eV": 57, "0.75 eV": 30, "1 eV": 21, "1.25 eV": 18, "1.5 eV": 18, "2 eV": 17, "3 eV": 10, "5 eV": 6.7}, "colour_CIELAB": {"L*": 74, "a*": 2, "b*": 3, "C*": 3}, "sunlight_absorbed_by_an_opaque_piece_percent": 48, "daylight_through_a_10_nm_film_percent": 29, "width_of_hyperbolic_range_eV": 0.0, "absorption_of_a_small_sphere_in_water_um2_per_um3": {"400 to 700 nm": 17, "700 to 1350 nm": 7.1}, "mean_interband_ε2_from_800_to_2500_nm": 26}, "structure": {"cell": {"a": 4.181, "c": 10.062}, "sites": [["Yb", "2a", 0, 0, 0], ["Ru", "2c", 0, 0.5, 0.25], ["Rh", "2d", 0, 0.5, 0.75], ["Ge", "4e", 0, 0, 0.3719]], "relaxed_in": "r²SCAN", "starting_structure": "a calculated one from the Open Quantum Materials Database"}, "ground_state": {"method": "r²SCAN", "program": "dft", "energy_above_hull_meV_per_atom": 0, "magnetic_order": "ferromagnetic", "kind_of_order_is_decided_in_this_method": false}, "notes_on_the_results": {"notes": ["The free electrons' plasma energy is 3.66 eV (3.4 across c and 4.1 along c). The plasmon is given for light polarised along c, where the crystal conducts best. That polarisation's ε₁ first rises through zero at 1.51 eV, but with an ε₂ of 10 that is too damped to count as a plasmon. The lowest zero that is sharp, or has little loss, is the plasmon at 14.88 eV.", "For light polarised along c, the ε₂ of the transitions between bands is already over 1 at 0.3 eV, the lowest energy that is looked at, so no onset is given. A clear window, in which it stays under 1 just above the plasmon, is looked for only where the plasmon lies under 5 eV.", "At 633 nm, depending on the polarisation, it reflects 51% across c and 45% along c, a contrast of 6 points.", "The absorption of a small sphere of it in water has no strong, clear peak between 0.5 and 5 eV, but rises to 60 μm² per μm³ by 5 eV. The sphere's plasmon needs ε₁ near −3.5 and a small ε₂.", "From 2.61 eV to 3.23 eV, ε₁ is negative for one polarisation and positive for another, and that is the widest of several such stretches. But to count as hyperbolic it has to be larger in size than ε₂ in both, and no such range is 0.05 eV wide. Within that stretch it comes nearest at 3.04 eV, where ε is −1.7 + 11i across c and 4.0 + 7.7i along c.", "The remaining notes are on the crystal's structure and ground state.", "The magnetic order is undecided, since the lowest states are too close to rank with confidence. DFT often gives a metal weak moments that the real one lacks, so this one's may not be real.", "Spin–orbit coupling takes the ground state's density of states at the Fermi level from 0.81 to 1.32 per eV per atom. So large a change may come from a sharp peak, and is then unreliable."]}, "run_times": {"this_property": ["r²SCAN single point with independent-particle optics (5 atoms, 1,152 k-points, 42 empty bands, k·p interpolation between the k-points, spin-polarised): 56 min on 4 vCPUs (Intel Xeon)."]}}